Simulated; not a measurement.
{"subject": "A step of wet etching: the Si–O bond of Si(CH₃)(OH)₂–OSiH₃, attacked in water by HF₂⁻, with 3 further water molecules", "context": "The cluster is a free molecule that stands for one site of a low-k organosilicate, with no lattice to hold it. The etchant is met in buffered and dilute HF. Clusters and etchants are crossed systematically, so this needn't be a workable etch, and one step's rate isn't a film's etch rate.", "cluster_smiles": "C[Si:1](O)(O)[O:2][SiH3]", "etchant_smiles": "[F-:3].F", "numbered_atoms": "1 is the centre, 2 leaves it, and 3 or an atom like it attacks. Protons on N, O, S and halogens are free to move, so the names are of the starting forms.", "total_charge": -1, "method": {"search": "A learned potential (OrbMol-v2), with a correction for the solvent that we fitted to DFT, searched at random for the complexes, intermediates and saddles, with protons passing directly or by way of the other molecules. It kept only paths on which the named etchant breaks the named bond, though a water may bind the centre too, and which leave the cluster's other bonds whole. So an attack by another of the molecules, on another bond or on a capping group may be faster. Most of that search ran on a quicker network that we taught to copy the potential, which then refined the lowest. All structures are closed shells, so no path by way of radicals, or of the solid's own electrons and holes, was searched.", "structures_and_vibrations": "B3LYP-D4 in PySCF, in a C-PCM continuum of water with SMD's radii (but at least 2 Å for metals), then converged the lowest candidates, followed each saddle downhill to both its ends by relaxations in short steps, and gave the vibrations, by differences of its forces. Its basis is def2-SVP on H to F, and def2-TZVP on heavier atoms without the main groups' f functions, with diffuse functions on N, chalcogens and halogens. Every structure, vibration and energy here is from DFT or beyond. ", "energies": "Final energies are single points by PySCF, in the def2-TZVPD basis with density fitting, in SMD's continuum of water at 25 °C, with SMD18's radii for Br and I and at least 2 Å for each metal. Elements past Kr have def2's scalar-relativistic core potentials, and there is no other relativity, no spin–orbit coupling and no counterpoise correction. The second continuum is C-PCM, with 1.2 times the van der Waals radii (1.32 Å for H, and at least 2.4 Å for metals) and no surface tensions. The values in a vacuum are on the same structures. There most ions with two or more negative charges don't bind their last electrons, which only the basis holds in. CCSD(T) is a composite estimate of its basis limit in a vacuum, with ωB97M-V's solvation energy added: Hartree–Fock in quadruple zeta, MP2's correlation extrapolated from triple and quadruple zeta (both by PySCF), and Psi4's DLPNO-CCSD(T) less its local MP2 in triple zeta, with its normal cut-offs, but for a tight one on pairs and looser ones on triples. The bases are jun-cc-pV(n+d)Z for H, B to F and Al to Cl, cc-pwCVnZ for the d block, and aug-cc-pwCVnZ less its highest diffuse shell for the heavier p block, with core potentials from Cu on. The d block's outer cores and the heavier p block's d shells are correlated, and other cores are frozen. On 14 small reactions of ours, the local approximation was 0.014 eV (0.6% of their mean size) from canonical CCSD(T) on average, and at most 0.04 eV (3%), and bound every complex a little too weakly.", "charges_and_bond_orders": "Charges, Wiberg's bond orders (both in intrinsic atomic orbitals) and frontier levels are ωB97M-V's in SMD. Atoms are numbered by their lines in that point's own structure, and angles are in degrees.", "free_energies": "A free energy adds to each method's energy the zero-point and thermal terms of a rigid rotor and harmonic oscillator, with Grimme's free-rotor entropy for soft modes, at 1 mol/L. Each state is the lowest arrangement that was found for it, with no symmetry number or entropy of conformers, so values are for one bond. Changes of conformer and of hydrogen bonds, the moves of protons away from an intermediate's centre or within the reactants' and products' complexes, and a metal's uptake of water are all taken to be fast.", "barriers_and_rates": "The barrier is the largest rise in free energy along the path, from the separate reactants, their complex, or any intermediate that is reached before that rise's top. B3LYP-D4, with estimated thermal terms, judges which minima off the path are so reached. But where such a minimum seemed deep enough to raise the barrier, and its way in lay within about 30 kJ/mol of that top, ωB97M-V at 25 °C settles it for all methods. Every method's barrier is along the path that is lowest by ωB97M-V, which needn't be its own lowest. Rates are Eyring's, with no tunnelling or recrossing. The continuum is that of pure water at 25 °C at every temperature, which is a rough stand-in for a hot or concentrated bath, and its own entropy is counted in the energy. Bringing molecules together costs a gas's entropy here, so a barrier from the separate reactants probably grows too fast with temperature, by roughly 15 kJ/mol in 100 K, and these rates give no reliable activation energy."}, "known_errors": "These calculations missed their check against measurements, in every method. On 31 measured rates of molecules in water, ωB97M-V's barriers are 13 kJ/mol (17%) off on average, which is over a hundredfold in rate. It orders 49 of 53 clearly different pairs of molecules' rates rightly, but its differences are about as far off as the measured ones are large. Against 19 etch rates of Si, Ge and their compounds, each taken as one site's barrier, it's 27 kJ/mol (30%) off, and orders only 16 of 21 clear pairs rightly, so it doesn't predict selectivities. Its 22 activation energies are 30 kJ/mol (51%) too low on average. No molecule tested an oxidation, fluoride's attack on Si, or any bond of Si or Ge but Si–O, and nothing tested HfO₂, ZrO₂, a low-k film or any III–V compound but AlN. For Si–O bonds, ωB97M-V's barriers are 13 kJ/mol (19%) too high on average for four methylsiloxanes with H₃O⁺ and OH⁻, but 30 (30%) too low against six etch rates of silica. In our own tests, three new searches in place of the one, with an earlier and less thorough way of following them up, moved 102 barriers by 4 kJ/mol (6%) on average, 13 of them by over 10, and by at most 26. Converging and vibrating the structures again in a triple-zeta basis on every atom moved 21 smaller cases' barriers by 1.2 kJ/mol (1.4%) on average, and by at most 4. The forces leave out the grid's response. Adding it, on a finer grid, moved 34 structures' free energies by 0.3 kJ/mol on average (0.4% of a typical barrier), and by at most 3.", "separate_reactants": {"about": "The zero of every level is the cluster alone at 1 mol/L, and the etchant together with its waters at 1 mol/L, each in the continuum. The etchant's waters are arranged as in a further search, for forms with fewer hydrogen bonds, whose softer vibrations lower the free energy. ", "cluster": {"centre": "Si2", "centre's_charge": 1.86, "centre's_neighbours": [{"atoms": "Si2–O5", "group": "O(Si), which leaves", "length_ang": 1.635, "bond_order": 0.72, "charge": -1.02, "hydrogen_bonds_accepted": 0}, {"atoms": "Si2–C1", "group": "CH₃", "length_ang": 1.839, "bond_order": 0.8, "charge": -0.94, "angle_from_the_leaving_atom": 112}, {"atoms": "Si2–O3", "group": "OH", "length_ang": 1.648, "bond_order": 0.75, "charge": -0.91, "hydrogen_bonds_accepted": 0, "angle_from_the_leaving_atom": 110}, {"atoms": "Si2–O4", "group": "OH", "length_ang": 1.653, "bond_order": 0.74, "charge": -0.92, "hydrogen_bonds_accepted": 0, "angle_from_the_leaving_atom": 104}], "highest_filled_eV": -10.98, "lowest_empty_eV": 0.73}, "etchant_with_its_waters": {"molecules": "HF₂⁻ + 3 H₂O", "highest_filled_eV": -11.33, "imaginary_modes_counted_as_real_per_cm": ["52i"]}}, "mechanism": "associative: the centre takes a new group, and the bond breaks afterwards", "lowest_path_found": [{"point": "the reactants' complex", "molecules": "Si₂CH₈O₃ + HF₂⁻ + 3 H₂O", "free_energy_at_25_C_kJ_per_mol": {"ωB97M-V": 22.3, "PBE0-D3(BJ)": 17.1, "r²SCAN-D4": 10.6, "LC-ωPBE-D3(BJ)": 26.8, "CCSD(T)": 28.3, "ωB97M-V in C-PCM": 17.1}, "energy_without_thermal_terms_by_ωB97M-V_kJ_per_mol": -52.9, "centre": "Si2", "centre's_charge": 1.83, "centre's_neighbours": [{"atoms": "Si2–O5", "group": "O(Si), which leaves", "length_ang": 1.639, "bond_order": 0.72, "charge": -1.01, "hydrogen_bonds_accepted": 0}, {"atoms": "Si2–C1", "group": "CH₃", "length_ang": 1.841, "bond_order": 0.81, "charge": -0.94, "angle_from_the_leaving_atom": 110}, {"atoms": "Si2–O3", "group": "OH", "length_ang": 1.653, "bond_order": 0.73, "charge": -0.91, "hydrogen_bonds_accepted": 1, "angle_from_the_leaving_atom": 104}, {"atoms": "Si2–O4", "group": "OH", "length_ang": 1.645, "bond_order": 0.76, "charge": -0.91, "hydrogen_bonds_accepted": 1, "angle_from_the_leaving_atom": 110}]}, {"point": "saddle 1", "what": "Between the two ends of its descents, Si2–F7 forms and H20 moves from O10 to F8.", "unstable_mode_per_cm": "145i", "that_mode_mostly_changes": ["Si2–F7", "O10–H20"], "free_energy_at_25_C_kJ_per_mol": {"ωB97M-V": 67.6, "PBE0-D3(BJ)": 68.6, "r²SCAN-D4": 55.1, "LC-ωPBE-D3(BJ)": 74.9, "CCSD(T)": 79.6, "ωB97M-V in C-PCM": 64.0}, "energy_without_thermal_terms_by_ωB97M-V_kJ_per_mol": -8.5, "centre": "Si2", "centre's_charge": 1.8, "centre's_neighbours": [{"atoms": "Si2–O5", "group": "O(Si), which leaves", "length_ang": 1.705, "bond_order": 0.61, "charge": -1.04, "hydrogen_bonds_accepted": 0}, {"atoms": "Si2–C1", "group": "CH₃", "length_ang": 1.862, "bond_order": 0.78, "charge": -0.92, "angle_from_the_leaving_atom": 102}, {"atoms": "Si2–O3", "group": "OH", "length_ang": 1.673, "bond_order": 0.72, "charge": -0.92, "hydrogen_bonds_accepted": 0, "angle_from_the_leaving_atom": 94}, {"atoms": "Si2–O4", "group": "OH", "length_ang": 1.671, "bond_order": 0.7, "charge": -0.89, "hydrogen_bonds_accepted": 1, "angle_from_the_leaving_atom": 96}, {"atoms": "Si2–F7", "group": "F", "length_ang": 2.148, "bond_order": 0.23, "charge": -0.68, "hydrogen_bonds_accepted": 1, "angle_from_the_leaving_atom": 174}], "other_changing_bonds": [{"atoms": "F8–H20", "length_ang": 1.139, "bond_order": 0.41}, {"atoms": "O10–H20", "length_ang": 1.211, "bond_order": 0.42}], "other_imaginary_modes_counted_as_real_per_cm": ["9i"]}, {"point": "intermediate 1", "what": "an adduct", "molecules": "Si₂CH₈O₃F⁻ + HF + 3 H₂O", "free_energy_at_25_C_kJ_per_mol": {"ωB97M-V": 53.9, "PBE0-D3(BJ)": 59.0, "r²SCAN-D4": 48.7, "LC-ωPBE-D3(BJ)": 61.8, "CCSD(T)": 59.5, "ωB97M-V in C-PCM": 53.1}, "energy_without_thermal_terms_by_ωB97M-V_kJ_per_mol": -28.0, "centre": "Si2", "centre's_charge": 1.82, "centre's_neighbours": [{"atoms": "Si2–O5", "group": "O(Si), which leaves", "length_ang": 1.85, "bond_order": 0.43, "charge": -0.95, "hydrogen_bonds_accepted": 1}, {"atoms": "Si2–C1", "group": "CH₃", "length_ang": 1.869, "bond_order": 0.77, "charge": -0.93, "angle_from_the_leaving_atom": 92}, {"atoms": "Si2–O3", "group": "OH", "length_ang": 1.703, "bond_order": 0.65, "charge": -0.85, "hydrogen_bonds_accepted": 2, "angle_from_the_leaving_atom": 87}, {"atoms": "Si2–O4", "group": "OH", "length_ang": 1.681, "bond_order": 0.71, "charge": -0.9, "hydrogen_bonds_accepted": 0, "angle_from_the_leaving_atom": 86}, {"atoms": "Si2–F7", "group": "F", "length_ang": 1.75, "bond_order": 0.48, "charge": -0.67, "hydrogen_bonds_accepted": 0, "angle_from_the_leaving_atom": 174}]}, {"point": "saddle 2", "what": "Between the two ends of its descents, Si2–O5 breaks and H16 moves from F7 to O5.", "unstable_mode_per_cm": "168i", "that_mode_mostly_changes": ["O5–H16", "F7–H16"], "free_energy_at_25_C_kJ_per_mol": {"ωB97M-V": 60.2, "PBE0-D3(BJ)": 63.7, "r²SCAN-D4": 51.1, "LC-ωPBE-D3(BJ)": 69.1, "CCSD(T)": 67.4, "ωB97M-V in C-PCM": 60.6}, "energy_without_thermal_terms_by_ωB97M-V_kJ_per_mol": -22.1, "centre": "Si2", "centre's_charge": 1.82, "centre's_neighbours": [{"atoms": "Si2–O5", "group": "OH(Si), which leaves", "length_ang": 1.952, "bond_order": 0.38, "charge": -0.93, "hydrogen_bonds_accepted": 0}, {"atoms": "Si2–C1", "group": "CH₃", "length_ang": 1.867, "bond_order": 0.78, "charge": -0.93, "angle_from_the_leaving_atom": 91}, {"atoms": "Si2–O3", "group": "OH", "length_ang": 1.679, "bond_order": 0.7, "charge": -0.88, "hydrogen_bonds_accepted": 1, "angle_from_the_leaving_atom": 88}, {"atoms": "Si2–O4", "group": "OH", "length_ang": 1.689, "bond_order": 0.69, "charge": -0.88, "hydrogen_bonds_accepted": 1, "angle_from_the_leaving_atom": 85}, {"atoms": "Si2–F8", "group": "F", "length_ang": 1.716, "bond_order": 0.5, "charge": -0.66, "hydrogen_bonds_accepted": 0, "angle_from_the_leaving_atom": 173}], "other_changing_bonds": [{"atoms": "O5–H16", "length_ang": 1.208, "bond_order": 0.42}, {"atoms": "F7–H16", "length_ang": 1.145, "bond_order": 0.4}]}, {"point": "the products' complex", "molecules": "SiCH₅O₂F + SiH₄O + F⁻ + 3 H₂O", "free_energy_at_25_C_kJ_per_mol": {"ωB97M-V": 18.7, "PBE0-D3(BJ)": 13.1, "r²SCAN-D4": 6.0, "LC-ωPBE-D3(BJ)": 25.3, "CCSD(T)": 23.4, "ωB97M-V in C-PCM": 12.9}, "energy_without_thermal_terms_by_ωB97M-V_kJ_per_mol": -57.9, "centre": "Si2", "centre's_charge": 1.87, "centre's_neighbours": [{"atoms": "Si2–O5", "group": "OH(Si), which leaves", "length_ang": 4.051, "bond_order": 0, "charge": -0.93, "hydrogen_bonds_accepted": 1}, {"atoms": "Si2–C1", "group": "CH₃", "length_ang": 1.838, "bond_order": 0.81, "charge": -0.94}, {"atoms": "Si2–O3", "group": "OH", "length_ang": 1.625, "bond_order": 0.81, "charge": -0.95, "hydrogen_bonds_accepted": 0}, {"atoms": "Si2–O4", "group": "OH", "length_ang": 1.629, "bond_order": 0.8, "charge": -0.95, "hydrogen_bonds_accepted": 0}, {"atoms": "Si2–F7", "group": "F", "length_ang": 1.637, "bond_order": 0.59, "charge": -0.6, "hydrogen_bonds_accepted": 0}], "imaginary_modes_counted_as_real_per_cm": ["15i"]}], "barrier": {"at_25_C_kJ_per_mol": {"ωB97M-V": 67.6, "PBE0-D3(BJ)": 68.6, "r²SCAN-D4": 55.1, "LC-ωPBE-D3(BJ)": 74.9, "CCSD(T)": 79.6, "ωB97M-V in C-PCM": 64.0}, "range_over_the_methods_kJ_per_mol": 24.5, "that_range_as_percent_of_ωB97M-V's_barrier": 36, "by_ωB97M-V_it_runs": "from the separate reactants to saddle 1", "its_parts_by_ωB97M-V_kJ_per_mol": {"energy_in_a_vacuum": -66.0, "the_continuum": 57.5, "zero_point_energy": 11.8, "thermal_enthalpy": -8.4, "minus_T_times_entropy": 72.7}, "the_same_rise_by_the_structures'_B3LYP-D4_kJ_per_mol": 73.6}, "rates": [{"celsius": 25, "barrier_by_ωB97M-V_kJ_per_mol": 67.6, "log10_of_the_rate_per_second_with_1_mol_per_L_of_etchant": {"ωB97M-V": 1.0, "PBE0-D3(BJ)": 0.8, "r²SCAN-D4": 3.1, "LC-ωPBE-D3(BJ)": -0.3, "CCSD(T)": -1.2, "ωB97M-V in C-PCM": 1.6}, "log10_of_the_dilute_rate_constant_from_the_separate_reactants_by_ωB97M-V_L_per_mol_s": 1.0}, {"celsius": 80, "barrier_by_ωB97M-V_kJ_per_mol": 80.3, "log10_of_the_rate_per_second_with_1_mol_per_L_of_etchant": {"ωB97M-V": 1.0, "PBE0-D3(BJ)": 0.8, "r²SCAN-D4": 2.8, "LC-ωPBE-D3(BJ)": -0.1, "CCSD(T)": -0.8, "ωB97M-V in C-PCM": 1.5}}], "net_reaction": {"about": "That bond's reaction with the neutral reagent, between separate molecules in the continuum with no explicit water, each at 1 mol/L but for water, which is pure. Against eight measured equilibria, ωB97M-V's net reactions are 28 kJ/mol (109%) too favourable for the four in which HF replaces a borate's OH, and 6 (47%) off on average for the rest. Against the NBS tables (Wagman et al., J. Phys. Chem. Ref. Data 11, Suppl. 2, 1982), ωB97M-V in SMD hydrates a lone HF 14 kJ/mol (43%) too weakly, and a water 4 kJ/mol (16%) too strongly, which by itself makes the side with HF too high.", "smiles": "C[Si](O)(O)O[SiH3] + F >> C[Si](O)(O)F + O[SiH3]", "free_energy_at_25_C_kJ_per_mol": {"ωB97M-V": -34.7, "PBE0-D3(BJ)": -32.7, "r²SCAN-D4": -36.9, "LC-ωPBE-D3(BJ)": -32.0, "CCSD(T)": -32.4, "ωB97M-V in C-PCM": -31.3}, "energy_without_thermal_terms_by_ωB97M-V_kJ_per_mol": -27.6}, "other_saddles_or_held_points": {"about": "These are the structures' own B3LYP-D4 energies, with no thermal terms, above the reactants' complex. None is on the paths above.", "list": [{"between": ["the reactants' complex", "an adduct"], "is_a_saddle": true, "energy_kJ_per_mol": 69.8, "changing_bonds_ang": ["Si–F 2.35", "O–H 1.40", "F–H 1.02"]}, {"between": ["intermediate 1", "an adduct"], "is_a_saddle": true, "energy_kJ_per_mol": 107.9, "changing_bonds_ang": ["O–H 4.59", "F–H 0.94"]}]}, "starts_in_the_search": 9389, "series": ["Si–OSiH₃, with OH or CH₃ on the centre, in which what changes is the number of CH₃ groups on the centre", "Si(OH)₂R–OSiH₃, in which what changes is the group R on the centre", "Si(CH₃)(OH)₂–OSiH₃ with each etchant"], "structures_ang": {"the separate cluster": ["C -0.397 -0.706 -1.971", "Si 0.187 -0.639 -0.228", "O 1.637 -1.423 -0.179", "O -0.876 -1.294 0.856", "O 0.368 0.902 0.288", "Si 0.000 2.008 1.450", "H -0.552 -1.749 -2.290", "H -1.351 -0.166 -2.078", "H 0.341 -0.245 -2.646", "H 2.095 -1.509 0.671", "H -1.137 -2.221 0.750", "H 0.542 1.575 2.761", "H 0.614 3.298 1.059", "H -1.471 2.168 1.558"], "the reactants' complex": ["C 0.481 1.583 2.368", "Si 0.270 0.175 1.202", "O 1.421 0.126 0.017", "O -1.227 0.265 0.525", "O 0.449 -1.245 2.000", "Si 0.235 -2.875 1.998", "F -0.672 1.799 -2.858", "F 1.381 1.959 -1.864", "O -1.433 -0.670 -1.976", "O -2.056 2.726 -0.644", "O 0.981 -2.039 -1.686", "H 0.443 2.540 1.824", "H -0.319 1.587 3.126", "H 1.450 1.517 2.887", "H 1.434 0.852 -0.658", "H -1.358 -0.152 -0.375", "H -0.045 -3.310 3.386", "H -0.904 -3.245 1.122", "H 1.466 -3.543 1.512", "H 0.388 1.888 -2.365", "H -0.615 -1.217 -2.017", "H -1.186 0.183 -2.400", "H -1.840 1.952 -0.087", "H -1.630 2.499 -1.497", "H 1.592 -2.044 -2.438", "H 1.295 -1.312 -1.102"], "saddle 1": ["C -0.428 -2.573 1.112", "Si -0.905 -0.886 0.482", "O -1.802 0.138 1.453", "O 0.054 -0.192 -0.698", "O -2.212 -1.257 -0.549", "Si -2.540 -1.053 -2.132", "F 0.643 -0.213 1.811", "F 3.478 2.094 0.723", "O -0.187 2.543 -0.773", "O 1.259 2.187 1.488", "O 2.802 -0.146 -0.613", "H 0.637 -2.772 0.913", "H -1.026 -3.362 0.632", "H -0.574 -2.639 2.201", "H -1.262 0.488 2.177", "H 1.030 -0.159 -0.549", "H -1.583 -1.788 -3.003", "H -3.902 -1.584 -2.395", "H -2.517 0.380 -2.532", "H 2.408 2.169 1.106", "H -0.217 1.560 -0.866", "H -1.109 2.814 -0.644", "H 0.704 2.451 0.706", "H 1.008 1.209 1.657", "H 3.139 0.671 -0.177", "H 3.102 -0.082 -1.533"], "intermediate 1": ["C 1.905 0.773 1.751", "Si 1.593 0.401 -0.054", "O 0.405 1.294 -0.884", "O 2.363 -0.874 -0.835", "O 0.266 -0.816 0.372", "Si 0.131 -2.380 -0.163", "F 2.809 1.513 -0.641", "F -1.508 -0.152 1.799", "O -1.556 2.475 0.784", "O -1.679 0.219 -2.297", "O -3.441 -0.518 -0.258", "H 2.686 1.531 1.905", "H 2.202 -0.149 2.276", "H 0.979 1.128 2.232", "H 0.783 2.048 -1.361", "H 3.170 -0.620 -1.304", "H 0.060 -2.466 -1.641", "H -1.147 -2.889 0.394", "H 1.226 -3.242 0.339", "H -0.690 -0.433 1.168", "H -1.717 1.673 1.314", "H -0.882 2.161 0.146", "H -1.339 -0.554 -2.772", "H -0.901 0.575 -1.801", "H -2.840 -0.279 -1.001", "H -2.878 -0.418 0.532"], "saddle 2": ["C 1.069 2.078 -1.799", "Si -0.177 0.912 -1.042", "O -0.917 1.322 0.408", "O -0.438 -0.623 -1.697", "O 1.222 0.041 0.004", "Si 2.789 -0.292 -0.440", "F 0.551 -1.291 1.825", "F -1.530 1.535 -1.895", "O -3.080 -0.352 1.078", "O -1.490 -0.457 3.469", "O -1.376 -2.459 0.210", "H 0.570 2.879 -2.363", "H 1.735 1.548 -2.500", "H 1.703 2.541 -1.027", "H -0.384 1.195 1.206", "H 0.862 -0.633 0.940", "H 3.651 0.901 -0.263", "H 2.850 -0.727 -1.855", "H 3.277 -1.382 0.437", "H -0.724 -2.248 0.908", "H -2.447 0.343 0.795", "H -1.143 -0.615 -2.362", "H -2.641 -1.176 0.771", "H -0.699 -0.733 2.961", "H -1.058 -1.914 -0.543", "H -2.178 -0.393 2.774"], "the products' complex": ["C 2.021 3.268 1.014", "Si 0.973 1.874 0.431", "O 0.536 0.926 1.677", "O 1.720 1.093 -0.787", "O -1.928 -0.599 -0.939", "Si -2.908 0.619 -1.468", "F -0.410 2.491 -0.191", "F -1.302 -0.808 1.472", "O -0.036 -3.059 1.742", "O 1.505 -3.224 -0.496", "O 0.609 -1.029 -1.908", "H 1.493 3.860 1.778", "H 2.955 2.888 1.458", "H 2.284 3.933 0.177", "H -0.194 0.236 1.591", "H 1.307 0.280 -1.207", "H -3.332 1.485 -0.340", "H -4.118 0.037 -2.106", "H -2.198 1.429 -2.487", "H -1.713 -0.680 0.051", "H -0.695 -3.767 1.798", "H -0.562 -2.215 1.655", "H 2.421 -3.095 -0.208", "H 0.966 -3.195 0.338", "H -0.330 -0.925 -1.626", "H 0.935 -1.826 -1.422"]}, "run_times": ["search by a learned potential (OrbMol-v2) plus a model of solvation (26 atoms): 976 s on 32 vCPUs (AMD EPYC).", "convergence of saddles, with the descents to their ends, by B3LYP-D4 in C-PCM water, in PySCF, 4 runs (26 atoms): 330 to 1,154 s each on 8 vCPUs (AMD EPYC).", "relaxation of the lowest candidates by B3LYP-D4 in C-PCM water, in PySCF, 3 runs (26 atoms): 427 to 481 s each on 8 vCPUs (AMD EPYC, Intel Xeon).", "vibrations by B3LYP-D4 in C-PCM water, in PySCF, 5 runs (26 atoms): 733 to 953 s each on 16 vCPUs (AMD EPYC, Intel Xeon).", "search by a learned potential (OrbMol-v2) plus a model of solvation, 2 runs (12 to 14 atoms): 100 to 333 s each on 16 vCPUs (AMD EPYC, Intel Xeon).", "relaxation of the lowest candidates by B3LYP-D4 in C-PCM water, in PySCF, 5 runs (2 to 14 atoms): 12 to 193 s each on 4 vCPUs (AMD EPYC).", "vibrations by B3LYP-D4 in C-PCM water, in PySCF, 5 runs (2 to 14 atoms): 7 to 393 s each on 4 vCPUs (AMD EPYC, Intel Xeon).", "search by a learned potential (OrbMol-v2) plus a model of solvation, 3 runs (2 to 10 atoms): 11 to 195 s each on 4 vCPUs (AMD EPYC).", "def2-TZVPD single points in PySCF, in four functionals in SMD water, and in ωB97M-V also in C-PCM and a vacuum, 10 runs (2 to 26 atoms): 11 to 1,129 s each on 4 vCPUs (AMD EPYC, Intel Xeon)."]}